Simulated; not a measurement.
{"formula": "CaAl2SiO6", "space_group": "Cc", "property": "point defect", "of": {"defect": "B on Si's site"}, "method": {"name": "r²SCAN supercell at one k-point, searched from several starting structures in PBEsol, corrected for its size, and set against HSE06's band edges", "program": "VASP 6.6.1, with our DFT code for the band edges and the permittivity, and pydefect 0.10.1 for the correction", "known_error": "Twenty-four acceptors' levels were 0.26 eV from measured ones on average, and mostly too deep; formation energies were 0.5 eV off for Schottky and Frenkel pairs, nearly all in halides, and a like calculation of neutral oxygen vacancies was 0.8 eV off."}, "notes": ["Charges from +3 to −1 were calculated, in a supercell of 80 atoms whose images lie 9.6 Å apart. There, at one mean-value k-point, away from Γ, VASP relaxed 19 defect structures with PBEsol, and then, with r²SCAN, the best at each charge that the defect held. A relaxation stops, often at its first step in the second functional, once it is predicted to gain under 4 meV more in the first or 8 meV in the second, and that gain is counted. One that runs out of steps may have up to 50 meV left. The size correction (after Kumagai and Oba) uses a static permittivity of 8.5 to 9.5 by axis.", "The remaining notes are on the crystal's structure and ground state.", "The gap in r²SCAN is typically 20 to 30% too narrow, by our tests."], "caution": "Some of these results are doubtful; see the notes after them.", "values": {"host_band_gap_eV": 6.64, "stable_charges": [1, 0, -1], "transition_levels": [{"charges": "+1/0", "above_valence_band_eV": 0.12, "below_conduction_band_eV": 6.53}, {"charges": "0/-1", "above_valence_band_eV": 1.25, "below_conduction_band_eV": 5.4}], "formation_energy_with_fermi_level_at_valence_band_top_eV": {"+2": 2.09, "+1": 1.65, "0": 1.76, "-1": 3.01}, "formation_energy_with_fermi_level_in_mid_gap_eV": -0.31, "growth_for_these_energies": {"favours_the_defect": "most", "chemical_potentials_from_elements_at_0_K_eV": {"B": -5.09, "Si": -7.32}, "in_equilibrium_with": ["the phases into which the crystal would decompose, in its place", "O₂ gas at 1000 K and 1 bar", "solid Al₂O₃ from the Materials Project", "solid Ca₃Al₂Si₃O₁₂ from the Materials Project", "solid Ca₂B₂O₅ from the Materials Project"]}, "unpaired_electrons": {"+1": 0, "0": 1, "-1": 0}, "capture_of_a_carrier": {"charge_before": 0, "captures": "electron", "zero_phonon_line_eV": 5.4, "relaxation_energy_eV": 1.18, "mean_phonon_energy_meV": 80, "huang_rhys_factor": 14.7, "classical_barrier_to_nonradiative_capture_eV": 3.77, "emission_peak_if_radiative_eV": 4.22, "emission_width_at_300_K_eV": 0.76}}, "structure": {"cell": {"a": 9.631, "b": 8.631, "c": 5.268, "beta": 105.91}, "sites": [["Ca", "4a", 0, 0.1866, 0], ["Al", "4a", 0.0081, 0.4107, 0.5208], ["Al", "4a", 0.2972, 0.402, 0.9695], ["Si", "4a", 0.2223, 0.0963, 0.5418], ["O", "4a", 0.1065, 0.4266, 0.8833], ["O", "4a", 0.1402, 0.2576, 0.4626], ["O", "4a", 0.1626, 0.0111, 0.7714], ["O", "4a", 0.3737, 0.4742, 0.7329], ["O", "4a", 0.3719, 0.2226, 0.0802], ["O", "4a", 0.3973, 0.0898, 0.634]], "relaxed_in": "r²SCAN", "starting_structure": "a calculated one from the Materials Project"}, "ground_state": {"method": "r²SCAN", "program": "our DFT code", "energy_above_hull_meV_per_atom": 56, "magnetic_order": "none"}, "notes_on_the_results": {"notes": ["Aligned by the mean electrostatic potential, HSE06's valence-band top lies 0.85 eV below r²SCAN's, and its conduction-band bottom 0.18 eV above r²SCAN's, whose gap is 5.62 eV with the supercell's settings. Unless it is said below, a deep level stays put while those edges move, so its depth changes by that edge's shift.", "At a charge of −1, it has 4 O at 1.44 to 1.59 Å, where Si had 4 O at 1.60 to 1.66 Å. At a charge of 0, with one unpaired electron and 56% of the atoms' spin on one O, it has 4 O at 1.45 to 1.55 Å, where Si had 4 O at 1.60 to 1.66 Å. At a charge of +1, it has 4 O at 1.41 to 1.50 Å, where Si had 4 O at 1.60 to 1.66 Å, and lies 0.4 Å off the site, and one O atom has moved 1.2 Å off its site, and two O have formed a bond of 1.55 Å.", "These energies put the crystal 56 meV per atom above its competing phases of other formulas, so it is taken as level with them, which narrows the chemical potentials' range or fixes them.", "At a charge of 0 the defect can capture an electron from the conduction-band bottom, which frees 5.40 eV. The atoms then move, by 1.7 amu^½ Å in mass-weighted distance, and give 1.18 eV to phonons, so the emission peaks at 4.22 eV. Of that relaxation, 0.46 eV is the correction for the cell's size, mostly for the ions' polarisation beyond it. The motion and its forces are only those within the cell. By the forces that set off that motion, the phonons' mean energy is 80 meV, and so the Huang–Rhys factor is 15. That makes the band 0.72 eV wide at half its height in the cold, and 0.76 eV at 300 K. The two states' parabolas cross 3.8 eV up, which is the classical barrier to capture without light. Any error in HSE06's gap passes into these energies. Stiff modes rule the phonons' mean energy, so the Huang–Rhys factor is a lower bound. The electron is taken from its band's edge, though by this method it first traps itself in this crystal, by 0.59 eV, which would lower the zero-phonon line by as much. In our tests in GaN, this method's emission peaks were 0.15 to 0.9 eV too low.", "O₂ is taken as no richer than at 1000 K and 1 bar, and all else is at 0 K. With the Fermi level less than 3.63 eV below the conduction-band bottom its energy is below zero, so it would form until it had pushed the Fermi level back. No growth is in equilibrium with so unstable a crystal. Its own atoms' chemical potentials are on average 0.06 eV higher than those that are used, and one element's may be many times that, which would shift the formation energies, but not the levels.", "At a charge of +2, where it isn't stable, the last carriers may be the band's own, which only so small a cell holds near the defect. The level (+1/0) lies inside r²SCAN's own valence band, and would leave the gap if it moved with that edge to HSE06's. By this method, the last hole at a charge of +1 is bound hardly more deeply, if at all, than one that traps itself in the perfect crystal, which gains 1.09 eV with its self-interaction avoided. So it may belong or pass to the host, and that charge may not be stable. This B has no valence electron left to give once the defect's charge is −1, so at +1 the further holes are on the host's atoms. Only the nearest neighbours are listed, so longer bonds may be left out. HSE06 often makes so wide a gap too narrow, by a few tenths of an eV or, in the widest, by over 2 eV, so levels may lie further from one edge or both than is given, and one just inside the true gap may be missed. The edges' error also passes into the formation energies of charged states, and of those with a shallow or localised carrier.", "The remaining notes are on the crystal's structure and ground state.", "Another structure of this formula, one from the Materials Project in space group C2, lies 36 meV per atom below the crystal."]}, "run_times": {"this_property": ["Our DFT code, r²SCAN single point (20 atoms, 45 k-points): 17 s on 4 vCPUs (Intel Xeon).", "Our DFT code, HSE06 single point with band energies (20 atoms, 30 k-points, bands at 1 k-point): 30 s on 16 vCPUs (AMD EPYC).", "Our DFT code, r²SCAN single point with band energies (20 atoms, 90 k-points, bands at 4 k-points): 17 s on 4 vCPUs (Intel Xeon).", "Our DFT code, r²SCAN DFPT Γ-point phonons, permittivity and Born charges with their ground state (20 atoms, 45 k-points, further k-points of its own for the field's response): 30 s on 16 vCPUs (AMD EPYC).", "pydefect, finite-size charge corrections, 23 runs: 2 to 3 s each on 4 vCPUs (AMD EPYC), summing to 51 s.", "Its runs, timed or not, include those on the perfect crystal, and any on an element, but not those behind its hull of competing phases."]}}